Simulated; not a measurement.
{"material": "amorphous SiO₂/largely crystalline HfO₂ with an oxide layer of 75% Al and 25% Zr", "family": "dipole layers between amorphous silica and largely crystalline hafnia", "design": {"dopant": "Al", "codopant": "Zr", "share": 25}, "added_cations_1e14_per_cm2": {"Al": 5.44, "Zr": 1.81}, "method": "Learned potentials made this structure. NEP89 quenched the two films, and PET-MAD relaxed them, and then, with every mass set to 25 u, melted the middle of the stack at 5000 K, held it at 3200 K for 4.5 ps, cooled it to 1400 K in 9 ps and then to 100 K, and relaxed it. r²SCAN at 500 eV (PAW, Γ point, dipole correction) then relaxed it for up to 12 steps, towards 0.12 eV/Å. Atoms tagged 0 stayed where the potentials put them, and those tagged 2 moved as one body. The undoped stacks' and crystalline oxides' values were calculated beforehand in the DFT code, with the same PAW files. A threshold shift is the vacuum step of a blank, which is the same stack with a layer of HfO₂, less this stack's.", "check_against_measurements": "This method missed its check: for six elements, differences between mean shifts were 0.32 V off, where 0.25 was allowed and predicting no change gives 0.44. That supports a large change's direction, and not its size. The other quantities are unchecked. Measured with Al alone, in other stacks: +40 mV for each 10¹⁴/cm² (Suarez-Segovia et al., IEEE Electron Device Letters), and +0.12 V for 0.56 nm of its oxide (Zheng et al., IEEE Transactions on Electron Devices, 2022). No measured shift was compared for Zr.", "limits": "There is no silicon channel, gate metal or fixed charge, and the layer was put at the interface by hand. The potentials have no explicit long-range electrostatics. PET-MAD's energies favour large dipoles more than r²SCAN's do, so it probably exaggerates differences between layers. The slab's free faces can set its gap. The melt's height is fixed by an assumed volume for each oxide, which the added thickness mostly repeats.", "note": "This is one small glass. Its step scatters from glass to glass by 0.6 to 1.2 V, depending on the layer, so only the mean of many is a prediction. A state's shares are as the DFT code divides it among the atoms, and another division would give other shares.", "zero_of_the_shifts": "The blank only adds HfO₂ to HfO₂, which should shift nothing, yet its vacuum step lies 0.26 ± 0.05 V from that of the stack with no layer, for an unknown cause. So the zero of these shifts is unsure by about that much, and those from the blank were mostly more negative than the measured ones.", "threshold_shift_of_all_cells_V": {"mean": 0.137, "standard_error": 0.077, "cells": 126, "mean_from_the_stack_with_no_layer": 0.397}, "r2SCAN": {"vacuum_step_hafnia_less_silica_eV": -0.839, "slab_gap_eV": 3.477, "highest_filled_state_shares": {"Si": 0.0, "O": 0.93, "Hf": 0.02, "Al": 0.02, "Zr": 0.03}, "lowest_empty_state_shares": {"Si": 0.49, "O": 0.51, "Hf": 0.0, "Al": 0.0, "Zr": 0.0}, "threshold_shift_V": -0.012, "largest_force_left_eV_per_angstrom": 0.108, "dopants": {"Al": {"effective_coordination_number": 4.06, "oxygen_bond_angstrom": 1.788, "share_of_its_oxygens_on_Si": 0.29, "share_of_its_oxygens_on_Hf": 0.62}, "Zr": {"effective_coordination_number": 5.14, "oxygen_bond_angstrom": 2.062, "share_of_its_oxygens_on_Si": 0.36, "share_of_its_oxygens_on_Hf": 0.55}}, "Si_O_Si_bridges": 42, "oxygens_on_one_Si": 11, "O_O_bonds": 0}, "structure_from_the_learned_potentials": {"cell_angstrom": [10.5, 10.5, 29.0], "elements": "Si O Si O O O O O O Si O O O O Si Si O Si O Si O O O O Si O Si Si O O Si O O Si Si Si O O O Si O Si O O O Si Si Si Si O O O O O O O O O O O Si Si O O Si O O Si O O O O O O O Hf Hf O O Hf O O O Hf O O Hf O Hf O O Hf O Hf O O Hf Hf O O Hf O O Hf O O O O Hf Hf Hf O O O O O Hf O Hf O O O O O O O O Hf Hf O O O Hf Hf Hf O O O O O O Hf Hf O O O O O O O Al Zr O Al Al O Al Al O O Al Zr O O O", "tags": "000101000011010100011110011110011111011001010010000110010001110111100011112121111121212121212111112212112121222211122122222112111221221212221222111111111111111111111", "positions_angstrom": [[9.522, 5.212, 6.558], [1.116, 10.161, 7.769], [8.882, 2.516, 6.552], [1.813, 9.157, 11.269], [2.77, 6.05, 5.726], [8.292, 3.05, 12.452], [8.828, 3.955, 5.775], [6.67, 3.954, 9.125], [2.35, 8.626, 5.844], [1.227, 9.735, 6.179], [1.668, 8.865, 13.888], [9.371, 5.495, 12.44], [7.623, 1.512, 6.285], [6.737, 4.483, 15.376], [9.323, 7.994, 6.498], [3.436, 4.465, 9.298], [2.025, 3.406, 5.464], [4.542, 7.228, 9.009], [2.175, 1.933, 7.514], [3.307, 9.709, 10.775], [8.434, 1.267, 10.536], [0.177, 1.209, 9.322], [2.834, 0.373, 9.643], [5.944, 7.46, 8.19], [6.15, 8.318, 6.81], [4.174, 10.398, 11.918], [0.062, 6.495, 12.025], [10.107, 8.041, 9.533], [4.177, 8.453, 10.075], [8.635, 5.38, 7.926], [1.447, 2.0, 6.057], [8.07, 9.45, 15.469], [6.144, 2.207, 11.064], [6.536, 8.808, 15.377], [9.407, 3.998, 11.811], [1.831, 4.248, 11.867], [1.71, 0.561, 5.336], [4.254, 3.113, 9.555], [3.237, 0.515, 14.485], [3.375, 7.465, 6.294], [9.518, 6.581, 5.716], [7.527, 1.766, 11.788], [7.717, 8.217, 6.39], [4.387, 5.758, 9.625], [3.365, 7.484, 7.92], [2.111, 4.739, 6.44], [0.815, 9.222, 12.613], [8.258, 4.146, 8.901], [6.875, 0.624, 7.451], [3.033, 4.495, 7.735], [9.944, 7.774, 8.004], [6.635, 7.226, 14.88], [1.482, 5.799, 12.3], [5.924, 9.937, 6.903], [8.842, 2.826, 8.15], [9.618, 9.421, 10.059], [4.935, 7.755, 5.839], [0.576, 4.932, 6.938], [10.242, 9.147, 5.81], [10.287, 10.432, 12.716], [9.229, 0.435, 9.458], [5.776, 2.662, 9.566], [5.98, 1.523, 8.443], [10.494, 6.769, 10.338], [5.891, 5.779, 14.889], [9.056, 4.269, 10.257], [6.627, 9.471, 19.358], [1.67, 0.915, 8.667], [10.326, 1.927, 6.18], [8.086, 10.448, 8.296], [2.165, 4.382, 10.266], [5.046, 5.277, 13.612], [3.058, 5.89, 17.94], [10.253, 9.628, 19.283], [1.43, 4.718, 23.659], [5.131, 10.36, 18.072], [8.435, 6.163, 22.129], [1.364, 1.16, 20.017], [3.316, 8.284, 16.049], [1.591, 10.192, 18.425], [8.154, 1.922, 15.604], [6.192, 3.389, 17.7], [6.678, 2.327, 21.653], [6.291, 2.53, 15.777], [1.423, 2.274, 23.596], [4.578, 3.859, 19.512], [3.178, 3.57, 23.235], [8.394, 3.666, 19.526], [6.68, 3.577, 23.24], [1.343, 3.632, 19.163], [4.933, 9.969, 23.656], [3.059, 2.588, 19.626], [10.176, 7.57, 21.638], [3.017, 7.386, 19.384], [8.423, 1.121, 20.02], [1.665, 5.757, 15.756], [10.107, 2.474, 19.46], [6.652, 2.4, 19.446], [6.683, 10.297, 21.842], [8.436, 9.975, 23.654], [8.44, 10.2, 18.436], [3.183, 5.041, 21.844], [1.411, 6.435, 20.114], [6.923, 7.504, 19.408], [10.179, 10.296, 21.832], [5.646, 9.666, 14.357], [3.178, 2.32, 21.648], [10.09, 6.0, 18.08], [4.933, 0.912, 22.134], [10.183, 8.824, 23.222], [1.43, 0.908, 22.121], [10.171, 2.324, 21.642], [3.04, 1.369, 18.083], [7.033, 5.865, 18.077], [8.506, 6.407, 20.085], [8.431, 2.282, 23.605], [4.933, 6.16, 22.132], [3.957, 3.409, 15.541], [3.184, 8.822, 23.226], [6.693, 7.575, 21.647], [3.186, 7.568, 21.643], [3.185, 10.293, 21.835], [4.927, 4.721, 23.664], [4.906, 1.094, 16.479], [9.581, 3.788, 17.291], [1.432, 7.527, 23.591], [4.974, 1.227, 19.919], [10.234, 7.561, 19.402], [1.048, 4.773, 17.292], [8.442, 7.531, 23.604], [6.682, 5.048, 21.85], [5.957, 8.906, 16.927], [8.43, 0.916, 22.127], [1.432, 6.155, 22.125], [2.906, 1.779, 16.035], [4.926, 2.278, 23.609], [7.441, 0.654, 12.9], [4.938, 7.528, 23.602], [8.432, 4.725, 23.66], [10.181, 5.042, 21.84], [5.003, 6.643, 19.646], [6.688, 8.825, 23.232], [10.178, 3.571, 23.231], [1.434, 9.969, 23.646], [3.503, 9.362, 18.98], [1.437, 8.141, 18.324], [9.941, 1.216, 17.853], [2.967, 3.567, 12.724], [0.414, 3.433, 11.949], [5.367, 2.158, 13.836], [8.609, 5.006, 18.31], [8.965, 0.316, 14.234], [1.249, 2.946, 16.449], [4.767, 0.42, 13.512], [4.328, 3.674, 13.788], [6.937, 1.04, 17.97], [3.096, 6.622, 16.167], [2.518, 9.515, 15.185], [4.765, 5.977, 16.125], [10.272, 7.945, 12.545], [9.912, 2.268, 16.312], [5.154, 5.113, 17.987], [8.524, 8.19, 18.303], [1.724, 10.437, 16.494], [10.452, 1.292, 14.982]]}, "structure_after_r2SCAN": {"cell_angstrom": [10.5, 10.5, 29.0], "elements": "Si O Si O O O O O O Si O O O O Si Si O Si O Si O O O O Si O Si Si O O Si O O Si Si Si O O O Si O Si O O O Si Si Si Si O O O O O O O O O O O Si Si O O Si O O Si O O O O O O O Hf Hf O O Hf O O O Hf O O Hf O Hf O O Hf O Hf O O Hf Hf O O Hf O O Hf O O O O Hf Hf Hf O O O O O Hf O Hf O O O O O O O O Hf Hf O O O Hf Hf Hf O O O O O O Hf Hf O O O O O O O Al Zr O Al Al O Al Al O O Al Zr O O O", "tags": "000101000011010100011110011110011111011001010010000110010001110111100011112121111121212121212111112212112121222211122122222112111221221212221222111111111111111111111", "positions_angstrom": [[9.522, 5.212, 6.558], [1.116, 10.161, 7.769], [8.882, 2.516, 6.552], [1.843, 9.182, 11.321], [2.77, 6.05, 5.726], [8.319, 3.036, 12.455], [8.828, 3.955, 5.775], [6.67, 3.954, 9.125], [2.35, 8.626, 5.844], [1.227, 9.735, 6.179], [1.63, 8.902, 13.948], [9.391, 5.495, 12.456], [7.623, 1.512, 6.285], [6.762, 4.519, 15.341], [9.323, 7.994, 6.498], [3.438, 4.465, 9.293], [2.025, 3.406, 5.464], [4.542, 7.228, 9.009], [2.175, 1.933, 7.514], [3.324, 9.722, 10.79], [8.43, 1.263, 10.532], [0.174, 1.212, 9.314], [2.83, 0.369, 9.646], [5.944, 7.46, 8.19], [6.15, 8.318, 6.81], [4.214, 10.419, 11.916], [0.077, 6.502, 12.03], [10.102, 8.036, 9.533], [4.173, 8.457, 10.073], [8.635, 5.38, 7.926], [1.447, 2.0, 6.057], [8.065, 9.507, 15.465], [6.157, 2.215, 11.065], [6.53, 8.857, 15.401], [9.42, 4.003, 11.812], [1.844, 4.257, 11.846], [1.71, 0.561, 5.336], [4.256, 3.115, 9.553], [3.24, 0.564, 14.473], [3.375, 7.465, 6.294], [9.518, 6.581, 5.716], [7.536, 1.762, 11.791], [7.717, 8.217, 6.39], [4.387, 5.757, 9.624], [3.365, 7.484, 7.92], [2.111, 4.739, 6.44], [0.822, 9.247, 12.642], [8.258, 4.146, 8.901], [6.875, 0.624, 7.451], [3.033, 4.495, 7.735], [9.944, 7.774, 8.004], [6.614, 7.273, 14.906], [1.501, 5.807, 12.286], [5.924, 9.937, 6.903], [8.842, 2.826, 8.15], [9.622, 9.419, 10.052], [4.935, 7.755, 5.839], [0.576, 4.932, 6.938], [10.242, 9.147, 5.81], [10.282, 10.453, 12.72], [9.229, 0.432, 9.46], [5.78, 2.664, 9.567], [5.98, 1.523, 8.443], [10.479, 6.767, 10.344], [5.893, 5.811, 14.889], [9.047, 4.271, 10.264], [6.632, 9.641, 19.37], [1.67, 0.915, 8.667], [10.326, 1.927, 6.18], [8.086, 10.448, 8.296], [2.153, 4.389, 10.241], [5.062, 5.313, 13.602], [3.056, 6.021, 17.952], [10.246, 9.77, 19.31], [1.412, 4.906, 23.666], [5.132, 10.475, 18.081], [8.417, 6.351, 22.136], [1.358, 1.325, 20.028], [3.369, 8.34, 16.037], [1.577, 10.345, 18.437], [8.181, 1.99, 15.594], [6.144, 3.519, 17.699], [6.66, 2.515, 21.66], [6.306, 2.585, 15.808], [1.406, 2.462, 23.603], [4.584, 4.003, 19.561], [3.161, 3.758, 23.242], [8.376, 3.82, 19.521], [6.662, 3.765, 23.246], [1.337, 3.778, 19.149], [4.915, 10.156, 23.663], [3.054, 2.731, 19.626], [10.159, 7.758, 21.645], [2.998, 7.539, 19.384], [8.418, 1.287, 20.017], [1.676, 5.839, 15.754], [10.099, 2.631, 19.465], [6.639, 2.548, 19.444], [6.665, 10.485, 21.849], [8.418, 10.163, 23.66], [8.444, 10.357, 18.449], [3.165, 5.229, 21.851], [1.397, 6.595, 20.118], [6.916, 7.668, 19.4], [10.162, 10.484, 21.839], [5.63, 9.705, 14.386], [3.16, 2.508, 21.655], [10.072, 6.124, 18.087], [4.915, 1.099, 22.14], [10.165, 9.012, 23.229], [1.413, 1.096, 22.128], [10.154, 2.512, 21.649], [3.001, 1.534, 18.068], [7.024, 6.0, 18.08], [8.486, 6.575, 20.089], [8.413, 2.47, 23.612], [4.915, 6.347, 22.139], [3.939, 3.45, 15.489], [3.167, 9.01, 23.233], [6.675, 7.763, 21.654], [3.169, 7.756, 21.65], [3.167, 10.481, 21.842], [4.909, 4.908, 23.671], [4.884, 1.167, 16.483], [9.561, 3.896, 17.287], [1.415, 7.715, 23.598], [4.958, 1.382, 19.905], [10.221, 7.708, 19.404], [1.011, 4.886, 17.286], [8.425, 7.719, 23.611], [6.664, 5.235, 21.857], [5.974, 8.978, 16.967], [8.413, 1.103, 22.134], [1.414, 6.342, 22.132], [2.871, 1.858, 16.005], [4.908, 2.465, 23.616], [7.442, 0.65, 12.905], [4.92, 7.716, 23.609], [8.414, 4.913, 23.667], [10.164, 5.229, 21.846], [4.991, 6.809, 19.653], [6.67, 9.013, 23.239], [10.161, 3.759, 23.238], [1.416, 10.156, 23.653], [3.493, 9.515, 18.985], [1.427, 8.294, 18.332], [9.971, 1.348, 17.866], [3.008, 3.583, 12.671], [0.429, 3.439, 11.944], [5.398, 2.192, 13.838], [8.596, 5.139, 18.295], [8.984, 0.371, 14.251], [1.224, 3.055, 16.433], [4.783, 0.462, 13.52], [4.355, 3.702, 13.758], [6.938, 1.195, 17.947], [3.111, 6.686, 16.173], [2.538, 9.567, 15.198], [4.762, 5.983, 16.125], [10.297, 7.956, 12.545], [9.932, 2.366, 16.302], [5.141, 5.256, 18.042], [8.517, 8.35, 18.308], [1.761, 10.494, 16.506], [10.485, 1.317, 15.018]]}, "run_times": ["melt and quench of 2 cells with the learned potential PET-MAD, 64 runs (165 atoms): 2,112 to 6,407 s each on 4 vCPUs (AMD EPYC, Intel Xeon).", "r²SCAN relaxation, 128 runs (165 atoms): 99 to 1,020 s each on 16 vCPUs (AMD EPYC, Intel Xeon).", "HSE06 single point, 3 runs (165 atoms): 383 to 416 s each on 16 vCPUs (AMD EPYC)."]}